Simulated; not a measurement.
{"formula": "TmNiO3", "space_group": "P2_1/c", "property": "band gap and magnetic moments under pressure", "method": {"name": "r²SCAN+U (U = 2.4 eV on Ni), from cells of slightly less and more volume with the shape and atoms relaxed, at 0 K", "program": "our DFT code", "known_error": "In our tests of r²SCAN on nine mostly stiff crystals without moments, the gap's dE/d ln V was on average 1.0 eV from the measured one and its dE/dP 7 meV per GPa, though a soft crystal's error per GPa can be many times that, and those tests say nothing of a magnet's slopes; none of those tests used our PAW files with 4f in the core."}, "notes": ["The remaining notes are on the crystal's structure and ground state.", "Tm is calculated as trivalent, with its 4f electrons held in the core, so their moment and levels are left out. Its PAW file is pslibrary's, regenerated with an added f projector that was set by agreement with VASP.", "Tm's empty 4f level may really lie below the conduction band, and narrow the gap.", "In our tests on oxides of divalent Mn or Ni, the gap in r²SCAN with a U was mostly too narrow, by up to 1.8 eV.", "r²SCAN+U can choose the wrong magnetic order, or give one to a crystal that really has none."], "caution": "Some of these results are doubtful; see the notes after them.", "values": {"gap_slope_with_pressure_meV_per_GPa": null, "gap_slope_with_log_volume_eV": null, "least_direct_gap_slope_with_log_volume_eV": null, "log_moment_slope_with_log_volume": 1.12, "hydrostatic_bulk_modulus_GPa": 202}, "structure": {"cell": {"a": 5.103, "b": 5.487, "c": 8.922, "beta": 124.69}, "sites": [["Tm", "4e", 0.2271, 0.0784, 0.7494], ["Ni", "2a", 0, 0, 0], ["Ni", "2d", 0.5, 0, 0.5], ["O", "4e", 0.144, 0.1872, 0.4468], ["O", "4e", 0.2611, 0.7031, 0.4432], ["O", "4e", 0.3673, 0.0357, 0.2565]], "relaxed_in": "r²SCAN+U (U = 2.4 eV on Ni)", "starting_structure": "a measured one from the Crystallography Open Database"}, "ground_state": {"method": "r²SCAN+U", "program": "our DFT code", "energy_above_hull_meV_per_atom": 0, "band_gap_eV": 0.44, "magnetic_order_without_4f_moments": "ferromagnetic"}, "notes_on_the_results": {"notes": ["With 2% less and more volume (steps of 0.02 in ln V), and the shape and atoms relaxed, in the same magnetic order, the pressure changes by +4.24 and −3.86 GPa, which is a bulk modulus of 202 GPa. Each 1% of volume changes a by 0.38%, b by 0.28% and c by 0.36%, and the angles too.", "The r²SCAN+U gap changes by −4 meV when squeezed and by −6 meV when stretched. Those make no single slope. The squeezed side alone gives a dE/d ln V of 0.21 eV and the stretched side −0.32, and neither counts as a result.", "The least direct gap changes by +6 meV when squeezed and by −17 meV when stretched. Those make no single slope. The squeezed side alone gives a dE/d ln V of −0.28 eV and the stretched side −0.86, and neither counts as a result.", "The integral of the spin density's size, which is 0.26 μB per atom, changes by −2.05% when squeezed and by +2.42% when stretched, so d ln m/d ln V is 1.12. The net moment doesn't change."]}, "run_times": {"this_property": ["Our DFT code, r²SCAN+U relaxation in a fixed cell, 9 runs (20 atoms, 200 k-points, spin-polarised): from 36 s (1 step) to 2.5 min (5 steps) on 16 vCPUs, summing to 14 min.", "Our DFT code, r²SCAN+U single point with band energies, 3 runs (20 atoms, 200 k-points, bands at 57 k-points, spin-polarised): 39 to 43 s each on 16 vCPUs (Intel Xeon), summing to 2.0 min.", "Together these used 4.1 vCPU-hours."]}}